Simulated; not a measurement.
{"formula": "Mg2RhAg", "space_group": "Fm-3m", "property": "plasma frequency and Fermi velocity", "method": {"name": "r²SCAN", "program": "The DFT code and BoltzTraP2 26.3.1", "known_error": "In our tests on 28 metals, its plasma frequencies missed the measured ones by 13% in the median and were mostly too high, most of all in the magnets Fe and FeSn, at 1.7 and 2.6 times the measured."}, "notes": ["BoltzTraP2 interpolated the bands from 120 irreducible k-points. The sums over the Fermi surface are at 300 K, without spin–orbit coupling. The plasma frequency is Drude's, unscreened. All electrons are taken to have one mean free path λ, which isn't calculated. Correlations that make electrons heavier are left out."], "values": {"plasma_frequency_eV": 6.62, "rms_fermi_velocity_1e5_m_per_s": 8.61, "resistivity_times_mean_free_path_1e-16_ohm_m2": 10.1}, "structure": {"cell": {"a": 6.359}, "sites": [["Mg", "8c", 0.25, 0.25, 0.25], ["Rh", "4a", 0, 0, 0], ["Ag", "4b", 0.5, 0.5, 0.5]], "relaxed_in": "r²SCAN", "starting_structure": "a calculated one from the Materials Project"}, "ground_state": {"method": "r²SCAN", "program": "dft", "energy_above_hull_meV_per_atom": 22, "magnetic_order": "none"}, "notes_on_the_results": {"notes": ["On their own k-mesh, these sums have 0.36 states per eV and atom at the Fermi level.", "The remaining notes are on the crystal's structure and ground state.", "The crystal lies 22 meV per atom above another structure of this formula, one from OQMD in space group P4/mmm."]}, "run_times": {"this_property": ["r²SCAN single point with band energies, 3 runs (4 atoms, 9×9×9 k-mesh): from 6 s (bands at 56 k-points) to 7 s (bands at 120 k-points) on 4 vCPUs (AMD EPYC), summing to 19 s.", "BoltzTraP2, band interpolation and Boltzmann transport, 2 runs (4 atoms, 3 bands): 9 s (56 irreducible k-points) and 9 s (120 irreducible k-points) on 4 vCPUs (Intel Xeon).", "Together these used 2.5 vCPU-minutes."]}}